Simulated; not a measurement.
{"film": "amorphous In–Ga oxide (In:Ga = 1:5)", "defect": "one added H", "method": "Plane-wave PAW DFT in VASP 6.6.1, with the potentials In_d, Ga_d_GW, Zn, O and H, at 450 eV, in a periodic amorphous cell of about 72 metal atoms, made self-consistent at the one k-point (¼, ¼, ¼). Each run begins with a rough one in PBEsol, which in a charged cell gives a BRMIX warning, as it starts from neutral atoms. Every run is a single point at a structure that r²SCAN relaxed in our DFT code, in a cell that a learned potential had quenched. A defect's structure is a minimum from a search about one site. It needn't be the lowest there, nor its charge the stable one. The cell has one defect for about 100 O, and a uniform background cancels any charge. Its O are matched to the perfect film's by the least movement, which also names any vacant site, and a distance from the defect is from the nearest of that site and its H. r²SCAN and LAK are meta-GGAs, and HSE06 is a screened hybrid. A shift is a core electron's binding energy, as XPS sees it, less its element's mean in the perfect cell. An initial-state shift has no hole, and is that of the depth of r²SCAN's 1s level, for the metals too. A shift with the hole comes from the cost in total energy of taking an electron from one atom's O 1s, In 3d, Ga 2p or Zn 2p shell and out of the cell, while the valence electrons relax, without spin, and the atoms and the other core electrons are held. That cost less the 1s level's depth is set against its mean over eight O, or two atoms of that metal, drawn at random from the perfect cell, and the difference is added to the initial-state shift. A defect's cell is aligned with the perfect one on the levels of the half of the atoms that lie furthest from the defect. The atoms described are any hydroxyl's O, the nearest metal to any H on metal and, where electrons are trapped, the nearby metal or pair of metals whose spheres gain most s electrons in r²SCAN. Beside an H, those must also match the metals that hold the electrons in our DFT code. If that leaves no O or no metal, the most changed one is added, which is that within 4 Å whose 1s level the defect moves most, up or down. In, Ga and Zn count as bonded to O within 2.65, 2.35 and 2.5 Å, and to H within 2.45, 2.2 and 2.25, and H to O within 1.3.", "film's_making": "The film is modelled by 8 cubic, periodic and stoichiometric cells of 180 atoms, with no surface and no hydrogen of their own. A learned potential cooled each from a melt, at 10 K/ps from 1,900 to 700 K, at no pressure. r²SCAN relaxed the cells to zero pressure, though a cube keeps a shear stress of about 1 GPa, and aged them: it put a vacancy (neutral, and +2) or a proton at each O, or a hydride beside each metal atom, relaxed, undid that and relaxed again, and kept any form that was over 0.04 eV lower with no O–O or metal–metal bond. A wider search can still find lower ones. A sputtered or ALD film isn't made so, and its structure may differ.", "known_errors": "An initial-state shift can have the wrong sign beside a defect: in our first 450 or so defects, r²SCAN's hole added 0.4 to 1.0 eV at a hydroxyl, and took 0.3 to 1.0 eV from a metal with trapped electrons, 0.2 ± 0.1 from a hydride's metal and 0.1 ± 0.2 from an O beside a vacancy. Beside a charged defect that was alone, with no free carriers, the shifts would be roughly 0.2 eV higher for each positive charge and lower for each negative one, which can be 100% of them, and that isn't added. The few drawn atoms leave the zero of the shifts with a hole unsure by about 0.04 eV, or 8% of a shift of 0.5 eV. In five defects' cells, a cutoff of 600 eV or four k-points moved r²SCAN's shifts by at most 0.01 eV, or 2% of their mean size. Between gases, such shifts were within about 5% of those of PySCF with all electrons, though each metal had only two or three gases. No larger cell was tried, and no second code has repeated a film.", "lab_check": "Against hydroxyls' measured O 1s shifts in eight crystalline hydroxides and oxyhydroxides, r²SCAN's were 14% (0.16 eV) off on average, mostly too small, which passes our bar of 25%. LAK's and HSE06's were 12% off. In amorphous InGaZnO₄, ZnGa₂O₄ and ZnAl₂O₄, seven separations of O 1s from a metal's line, less the same in that metal's own oxide, were 92% (0.23 eV) off in r²SCAN, which misses that bar, though the sources themselves scatter by 0.1 to 0.3 eV. The shifts of metal–metal bonds in GaSe and InSe had the right sign and were 33% too small, but are too few for a test. No shift at a vacancy or a hydride was checked.", "series": "XPS shifts: added H atoms in amorphous In–Ga oxide (In:Ga = 1:5)", "cell": {"name": "cell 4, site 106", "atoms_with_no_defect": "In12 Ga60 O108", "side_Å": 13.06, "film's_density_g/cm³": 5.5}, "charge": "−1", "hydrogen_is": "a hydroxyl", "atoms_within_4_Å_of_the_defect_or_described_below,_by_their_numbers_in_this_cell,_xyz_in_Å": "H 180: 0.00 0.00 0.00; O 173: 0.48 0.11 -0.86; O 76: -1.42 -0.22 1.09; Ga 59: 2.22 0.84 -0.58; O 127: 1.76 0.84 1.48; O 156: 0.85 -2.23 0.57; Ga 62: -0.81 0.53 -2.27; Ga 27: -0.58 -2.34 -0.81; O 82: -0.84 2.49 0.55; Ga 19: -2.33 1.35 0.37; Ga 40: 0.45 2.13 1.83; O 99: -1.07 -1.37 -2.37; O 86: -2.44 0.88 -1.44; Ga 60: -1.68 0.34 2.84; O 160: 1.91 2.69 -0.45; Ga 30: -2.51 -2.12 0.83; Ga 42: 0.31 -2.56 2.27; O 106: -0.42 2.54 -2.29; O 133: 2.11 1.20 -2.61; O 152: -0.29 1.43 3.43; O 162: 1.02 -1.25 3.42; Ga 44: 2.45 -0.13 2.87; O 93: 0.83 -3.33 -1.66; O 108: -1.51 -2.58 2.43; Ga 34: -0.79 3.72 -0.88; O 171: 3.89 0.18 -0.65", "about_this_form": ["Its H is bonded as at charge +1, and metals nearby trap the two further electrons. Except in Ga-rich films with no In, such forms nearly always lie over their site's form at +1 in HSE06, even with the Fermi level at the conduction edge."], "atoms": [{"line": "O 1s of atom 173", "is": "a hydroxyl's O", "neighbours_(and_how_many_O_each_metal_has)": "Ga at 1.91 Å (5 O), Ga at 1.96 Å (5 O); H at 0.986 Å", "from_the_defect_Å": 0.99, "in_the_perfect_film": "Ga at 1.88 Å (5 O), Ga at 1.88 Å (5 O), Ga at 1.97 Å (5 O)", "moved_from_there_Å": 0.13, "initial-state_shift_in_r²SCAN_eV": 0.69, "of_which_the_change_from_the_perfect_film_eV": 0.92, "shift_with_the_hole_eV": {"r²SCAN": 1.26, "LAK": 1.37, "HSE06": 1.25}}, {"line": "Ga 2p of atom 27", "is": "a metal with a share of the trapped electrons", "neighbours": "O at 1.90, 1.92 and 1.98 Å; nearest metal Ga at 2.54 Å", "from_the_defect_Å": 2.54, "in_the_perfect_film": "O at 1.88, 1.90, 1.91, 1.93 and 1.95 Å; nearest metal Ga at 2.82 Å", "moved_from_there_Å": 0.86, "s_electrons_gained_in_r²SCAN": 0.14, "initial-state_shift_in_r²SCAN_eV": 0.11, "of_which_the_change_from_the_perfect_film_eV": 0.6, "shift_with_the_hole_eV": {"r²SCAN": -0.37, "LAK": -0.36, "HSE06": -0.41}}, {"line": "Ga 2p of atom 30", "is": "a metal with a share of the trapped electrons", "neighbours": "O at 1.94, 2.00, 2.01 and 2.20 Å; nearest metal Ga at 2.54 Å", "from_the_defect_Å": 3.38, "in_the_perfect_film": "O at 1.82, 1.85, 1.88 and 1.89 Å; nearest metal Ga at 3.14 Å", "moved_from_there_Å": 0.34, "s_electrons_gained_in_r²SCAN": 0.08, "initial-state_shift_in_r²SCAN_eV": 0.24, "of_which_the_change_from_the_perfect_film_eV": -0.08, "shift_with_the_hole_eV": {"r²SCAN": -0.25, "LAK": -0.21, "HSE06": -0.28}}], "other_atoms_within_4_Å": {"columns": "the atom (and its neighbours), its distance from the defect in Å, its initial-state shift in r²SCAN, and the change in that from the perfect film, in eV", "rows": ["O 76 (Ga3) 1.81 -0.18 0.08", "Ga 59 (5 O) 2.44 -0.12 0.12", "O 127 (Ga3) 2.45 0.18 0.07", "O 156 (Ga3) 2.46 0.18 0.10", "Ga 62 (5 O) 2.47 -0.08 0.23", "O 82 (Ga3) 2.68 0.37 -0.42", "Ga 19 (5 O, was 4 O) 2.72 0.03 -0.41", "Ga 40 (4 O) 2.85 0.26 -0.03", "O 99 (Ga3) 2.94 -0.37 0.61", "O 86 (InGa2) 2.97 -0.24 -0.56", "Ga 60 (4 O) 3.32 0.03 -0.44", "O 160 (Ga3) 3.32 -0.19 -0.06", "Ga 42 (4 O) 3.43 0.15 -0.15", "O 106 (Ga4) 3.44 0.06 0.05", "O 133 (Ga3) 3.56 -0.33 0.15", "O 152 (Ga3) 3.73 0.60 -0.14", "O 162 (Ga3) 3.78 0.97 -0.04", "Ga 44 (4 O) 3.78 0.50 0.02", "O 93 (Ga3) 3.81 0.03 0.03", "O 108 (Ga3) 3.85 0.25 -0.43", "Ga 34 (4 O) 3.91 0.18 -0.01", "O 171 (Ga2) 3.95 -0.69 0.11"]}, "initial-state_shifts_in_r²SCAN_of_the_cell's_107_O_other_than_a_hydroxyl's": {"mean_change_from_the_perfect_film_of_the_14_within_4_Å_eV": -0.03, "greatest_eV": {"here": 0.97, "at_the_same_sites_in_the_perfect_film": 1.01}, "number_over_+0.8_eV": {"here": 3, "at_the_same_sites_in_the_perfect_film": 3}}, "rough_addition_to_the_shifts_beside_the_defect_if_it_were_alone,_with_no_background_or_free_carriers,_as_a_point_charge_in_the_film's_calculated_static_permittivity_eV": -0.22, "mean_seconds_for_one_hole_on_16_vCPUs,_with_the_last_two_starting_from_r²SCAN's_orbitals": {"the start in PBEsol": 240, "r²SCAN": 342, "LAK": 387, "HSE06": 2364}, "run_times": ["r²SCAN ground state, with core levels and field gradients, in VASP, 2 runs (180 to 181 atoms): 532 to 686 s each on 16 vCPUs (AMD EPYC, Intel Xeon).", "single points with a core hole in r²SCAN, then LAK, then HSE06, in VASP, 3 runs (181 atoms): 2,629 to 4,242 s each on 16 vCPUs (AMD EPYC, Intel Xeon).", "LAK ground state, with core levels and field gradients, in VASP (181 atoms): 713 s on 16 vCPUs (AMD EPYC).", "HSE06 ground state, with core levels and field gradients, in VASP (181 atoms): 3,224 s on 16 vCPUs (AMD EPYC)."]}